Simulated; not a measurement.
{"film": "amorphous Ta₃N₅", "guest": "Zr", "method": "Plane-wave PAW DFT in our DFT code, at Γ, in fixed periodic cells with one added atom of the guest. Many starts were proposed by a learned potential, and r²SCAN found every structure here, with a cutoff of 330 eV, coarse grids and a held total spin. Energies are single points at those structures, with a free spin and the program's search for lower electronic states, in r²SCAN, r²SCAN+rVV10 and PBEsol at 570 eV, and in HSE06 and DD-PBE0 at 510 eV. (The cutoffs are smooth, and the program's warnings quote their upper ends, 10% higher.) Another method may prefer another site, spin or path than r²SCAN's. DD-PBE0 is PBE0 with 1/ε∞ of exact exchange, here 0.11. A full shell with a wide gap was tested for a magnetic state only in r²SCAN. There is no spin–orbit coupling, and no thermal or zero-point term. A cell's highest filled and lowest empty Kohn–Sham levels are given where they lie at the guest, shifted for its images, which can put them outside the gap.", "cells": "The film is modelled by 5 periodic cells, with no surface, which were chosen from 8 for a low energy and a wide gap. They were quenched from the melt, with springs to keep hot anions from pairing: 3 by the learned potential NEP89, under 1 GPa, at a median of about 40 K/ps and 2 by the learned potential PET-MAD-S 1.6 at a median of about 300 K/ps. The learned potential PET-MAD-S 1.6 then annealed each briefly and kept whichever of 230 or more local disturbances lowered it, and r²SCAN+rVV10 relaxed it to zero stress. This record uses 2 of them.", "check_against_measurements": "We found no measured energy of solution or charge level to check these against. Ten ions' bonds in silica, two silicate glasses and As₂Se₃ were a mean of 3.7% from those in X-ray absorption, and mostly too long, which missed our mark of 3%. The measured ions have compensating charges nearby, which these lack, and six are in a glass of another composition.", "known_errors": "Cells scatter by a median 0.14 eV, and in 10 trials another seed's first search moved the stablest energy by a mean of 0.15 eV (each about 6% of a typical one), and at worst by 0.65 eV. In cells four times as large, 9 energies at charge +1 moved by a mean of 0.02 eV (about 1%), 16 at +2 by 0.10 eV (2%), and 10 at higher charges by 0.25 eV (5%), and at worst by 0.53 eV. About a tenth of charged sites have a potential that is centred away from the guest, and can be further off. VASP's r²SCAN, at the same structures, differed from 21 energies of solution by a mean of 0.04 eV (1.5%). A search twice as hard found a site over 0.1 eV lower for 16 of 81 charges, and ended that much higher for 3. Real films have rarer and deeper sites, and other defects, than a few small cells do, and their density may differ.", "film_alone": {"atoms_in_a_cell": {"N": 70, "Ta": 42}, "density_g_per_cm3": 10.28, "r²SCAN_permittivity_at_Γ_as_a_median_of_three_cells": {"static": 42.15, "optical": 8.98}, "gap_at_Γ_eV": {"r²SCAN": 1.71, "r²SCAN+rVV10": 1.7, "PBEsol": 1.41, "HSE06": 2.33, "DD-PBE0": 2.14}}, "definitions": "An energy of solution is that of moving one atom from its own crystal (hcp Zr, relaxed in each semilocal method on a dense mesh), or from the vacuum, to the lowest site found in a cell. Any electrons go to or from the middle of that method's gap. A real contact sets another Fermi level, and each eV higher adds the charge × 1 eV, so a negative energy needn't mean that the metal dissolves. A charge is the whole cell's, and needn't be the guest's oxidation state. Its images are corrected by Kumagai and Oba's scheme. Charges from 0 to +4 were tried. A learned potential relaxed over 100 starts in a cell, in its voids and its bonds, and at each charge r²SCAN relaxed the lowest few and some others. The guest replaces no atom, so a slow reaction with the film could end lower. A charge has values only if r²SCAN leaves no loose electron, hole or spin in the film in at least half of the cells, though the film's own bonds may take up or give a pair of electrons. A level under 0 or over the gap lies in a band. Two of the film's atoms count as bonded up to 0.33 Å over their covalent radii's sum, unless both are Si, Ge, B or P and they share two or more N, O or C neighbours. A bond is listed as broken or made only if their distance also changes by over 0.5 Å, and a metal's contacts with metals, Si or Ge aren't listed.", "stablest_charge_at_mid-gap": {"r²SCAN": "+4", "r²SCAN+rVV10": "+4", "PBEsol": "+4", "HSE06": "+4", "DD-PBE0": "+4"}, "its_mean_energy_of_solution_eV": {"from_its_crystal": {"r²SCAN+rVV10": -6.46, "PBEsol": -6.02}, "from_the_free_atom": {"r²SCAN": -11.85, "r²SCAN+rVV10": -12.41, "PBEsol": -12.81, "HSE06": -12.43, "DD-PBE0": -12.05}}, "references'_moments_μB": {"the_free_atom": 4.0}, "methods_agree_on": {"the_sign_from_its_crystal": true, "the_sign_from_the_free_atom": true}, "by_charge": {"+4": {"mean_from_its_crystal_eV": {"r²SCAN+rVV10": -6.46, "PBEsol": -6.02}, "mean_from_the_free_atom_eV": {"r²SCAN": -11.85, "r²SCAN+rVV10": -12.41, "PBEsol": -12.81, "HSE06": -12.43, "DD-PBE0": -12.05}, "r²SCAN_lowest_sites": {"cell 1": {"charge_correction_in_that_eV": 0.76, "film's_bonds_changed": {"broken": {"Ta–N": 1}, "made": {"Ta–N": 1}}, "neighbours_Å": "N 2.11, N 2.18, N 2.33, N 2.37, N 2.46, N 2.56, N 2.63", "guest's_Bader_charge_e": 2.43, "cell's_moment_μB": 0, "atoms_within_3.6_Å_of_the_guest_xyz": "N -0.16 -0.34 2.07; N -2.16 -0.20 -0.12; N 1.84 1.32 -0.55; N -0.68 -2.27 0.20; N -0.21 -1.07 -2.21; N 1.93 -1.66 -0.27; N -1.27 2.27 -0.38; Ta 0.38 -2.34 2.10; Ta -2.23 -1.12 -1.97; Ta 3.13 -0.22 -0.58; Ta -2.82 1.57 0.63; Ta -2.68 -1.89 1.15; Ta 1.46 -2.13 -2.43"}, "cell 2": {"from_its_crystal_eV": -6.58, "charge_correction_in_that_eV": 0.59, "film's_bonds_changed": {"broken": {"Ta–N": 23}, "made": {"Ta–N": 25}}, "neighbours_Å": "N 2.16, N 2.20, N 2.23, N 2.36, N 2.39, N 2.46, N 3.04", "guest's_Bader_charge_e": 2.46, "cell's_moment_μB": 0, "atoms_within_3.6_Å_of_the_guest_xyz": "N -1.45 -1.50 0.55; N -0.62 0.68 -2.00; N 1.26 -1.18 1.41; N 0.19 -1.87 -1.43; N -1.02 2.14 0.29; N 1.83 1.53 0.60; N 0.09 0.96 2.88; Ta -1.70 2.19 -1.52; Ta -0.27 -3.15 0.18; N 3.01 -0.57 -1.09; Ta -0.54 -1.00 -3.09; Ta 2.13 0.53 2.55; Ta -0.91 2.40 2.24; N -3.44 0.66 0.01"}}}}, "charges_with_no_value": {"0": "In r²SCAN an electron lies in the film, away from the guest, in most or all of the cells.", "+1": "In r²SCAN an electron lies in the film, away from the guest, in most or all of the cells.", "+2": "In r²SCAN an electron lies in the film, away from the guest, in most or all of the cells.", "+3": "In r²SCAN an electron lies in the film, away from the guest, in most or all of the cells."}, "run_times": ["the guest's starting places, by geometry alone, 2 runs: 7 to 11 s each on 4 vCPUs (AMD EPYC 9755).", "relaxations with a learned potential, and not DFT, 20 runs (113 atoms): 3 to 13 s each on one shared H100.", "relaxations at each charge, in r²SCAN at the searches' cutoff, in our DFT code, 2 runs (113 atoms): 71 to 108 s each on one H100.", "single points in r²SCAN, then r²SCAN+rVV10, then PBEsol, with the search for lower states, in our DFT code, 4 runs (112 to 113 atoms): 168 to 393 s each on 8 vCPUs (AMD EPYC, AMD EPYC 9755).", "single points in HSE06, then DD-PBE0, with the search for lower states, in our DFT code, 2 runs (112 atoms): 21 to 22 s each on one H200.", "single points in HSE06, then DD-PBE0, with the search for lower states, in our DFT code, 2 runs (113 atoms): 23 s each on one H100.", "relaxations of the film with the guest taken out, in r²SCAN at the searches' cutoff, in our DFT code, 2 runs (112 atoms): 151 to 242 s each on 4 vCPUs (AMD EPYC 9755).", "relaxations at each charge, in r²SCAN at the searches' cutoff, in our DFT code: 3 s on 4 vCPUs (AMD EPYC 9755).", "single points in r²SCAN, with the search for lower states, in our DFT code (112 atoms): 157 s on 8 vCPUs (AMD EPYC 9755).", "the free atom in r²SCAN, in our DFT code (1 atoms): 1,480 s on 8 vCPUs (AMD EPYC 9755).", "the free atom in r²SCAN+rVV10, in our DFT code (1 atoms): 1,393 s on 8 vCPUs (AMD EPYC 9755).", "the free atom in PBEsol, in our DFT code (1 atoms): 1,204 s on 8 vCPUs (AMD EPYC 9755).", "the free atom in HSE06, in our DFT code (1 atoms): 2,988 s on 8 vCPUs (AMD EPYC 9755).", "the free atom in DD-PBE0, in our DFT code (1 atoms): 1,701 s on 8 vCPUs (AMD EPYC 9755).", "the guest's own crystal, relaxed in r²SCAN, in our DFT code (2 atoms): 22 s on 8 vCPUs (AMD EPYC 9755).", "the guest's own crystal, relaxed in r²SCAN+rVV10, in our DFT code (2 atoms): 23 s on 8 vCPUs (AMD EPYC 9755).", "the guest's own crystal, relaxed in PBEsol, in our DFT code (2 atoms): 19 s on 8 vCPUs (AMD EPYC 9755)."]}